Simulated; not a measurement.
{"property": "capture of carriers at a defect's level", "host": "silicon", "formula": "Si", "space_group": "Fd-3m", "defect": "a vacancy of Si next to an interstitial O", "symbol": "v_Si–O_i", "level": "(0/-1)", "series": ["Capture at the levels of v_Si–O_i in silicon", "Capture at the (0/-1) level of v_Si in silicon, alone and with a neighbouring defect", "Capture at the (0/-1) level of O_i in silicon, alone and with a neighbouring defect"], "method": "Every value is calculated by DFT, and not measured, in our plane-wave PAW DFT code. Each is under its method's name: the screened hybrid HSE06; DD-r²SCAN, which is r²SCAN with a share of 1/ε∞ = 0.089 of unscreened exact exchange; the middle-range hybrid HISS; or plain r²SCAN, whose gap is too narrow. The cell has 216 sites, on r²SCAN's lattice, with a shifted 2×2×2 k-mesh and smooth cutoffs centred on 510 eV (HSE06 and HISS) and 540 eV (DD-r²SCAN and r²SCAN). Each charge's start came from a search of many sites, shapes and spins in r²SCAN and HSE06, on an earlier build. HSE06 relaxed those starts. To find two states that a downhill path joins, one charge's structure is then given the other charge and relaxed. Each method relaxed both states at those spins, and followed each along the line through the minima, with closed shells kept unpolarised. Lower electronic states were searched for at both minima's structures, and not at the other points. The points take a looser SCF tolerance than the default, which moved a test's energy by under 0.2 meV. Where the carrier leaves its orbital on the defect, the difference of the two curves is extended as a straight line. Levels have Kumagai and Oba's correction (Phys. Rev. B 89, 195205), and count from that method's own band edges. Cross-sections follow Alkauskas, Yan and Van de Walle (Phys. Rev. B 90, 075202), on each method's anharmonic curves. All take HSE06's electron–phonon coupling with the bands within 26 meV of the edge, uncorrected for the cell's charge, and a point charge's Sommerfeld factor at HSE06's harmonic mean mass. That analysis is by our own code. There is no spin–orbit coupling, dispersion term, vibrational entropy or narrowing of the gap by vibrations.", "lab_check": {"result": "This kind missed most of the marks that were set before it was compared with measurements. Only its levels passed. The figures are HSE06's, mostly for Si, Ge and GaN, and no gate oxide or silicon nitride was checked.", "levels": "Passed in HSE06 and DD-r²SCAN, and missed in the other two. 55 of 57 were found, and missed by 0.13 eV on average (10% of the gap), and by up to 0.67. DD-r²SCAN's missed by 0.13, HISS's by 0.18 and r²SCAN's by 0.28. Differences within a host missed by 0.14 eV, which is 90% of their mean size, though those over 0.2 eV had the right sign in 93% of pairs. The only three in oxides (Ga₂O₃ and ZnO) were all about 0.4 eV too shallow (34 to 71% of their depth). HSE06's gaps of GaN and AlN are 8% too narrow, and the other hybrids' 5 to 16% too wide. Oxides' gaps may be further off.", "relaxation_energies": "Missed. 20 were too large by 0.17 eV on average (53% of the measured mean), as an offset and not a factor, and the other hybrids' were larger still. In GaN about 0.07 eV of that comes from how the measured ones are defined. Changes within a host were good to 28%, and those over 0.1 eV had the right sign in 96% of pairs. Ten phonon energies were 37% too low, largely as they leave out the ions beyond the cell.", "light": "Missed. All 16 energies were too low, by 0.45 eV on average (17%; DD-r²SCAN's missed by 12% and HISS's by 11%) and by up to 1.3 in ZnO, though changes over 0.2 eV within a host all had the right sign. Ten widths in GaN were within 11% on average, but their order was unreliable.", "cross_sections": "Missed badly. 30 of 44 got a value. The 16 that release under three times their relaxation energy were off by a median factor of 10, and by up to 10⁵. The other 14 were off by a median factor of about 6,000, and by up to 10¹⁰ or more, nearly all too low, as were all 7 at attractive centres.", "barriers": "Missed. The cross-sections' own had a value for only 11, which missed by 0.02 eV on average, or as much as their size. Of the 16 classical barriers on the curves, 8 were under 0.1 eV, and the rest were 0.12 to 2.3 eV. So a high barrier or a small cross-section here doesn't show that the real capture is slow."}, "known_error": "A random sample, of 69 levels of 25 defects, was repeated in HSE06 in a cell about twice as large, at one k-point. In gaps over 2 eV the levels moved by 0.3% of the gap on average, the relaxation energies by 1.5% of their mean and the barriers by 5% of theirs. In narrower gaps those were 1.3%, 7% and 27%, the last mostly in a few cases. Cross-sections typically moved under twofold, but at worst by over 10⁵ (in Ge). By the later, fuller set of those repeats, about one in nine distances between the minima, and one in seven Huang–Rhys factors, moved by 10% or more. Searching 26 crossings in all coordinates changed their barriers by about 20% of their mean, and lowered 5 by over 0.1 eV. In a small cell, VASP's HSE06 repeated 172 sums of the two relaxation energies to 0.3% of their mean in the wider gaps, and to 0.5% in the narrower. In one more it ended in another electronic state, and was 55% higher. A barrier that rests on an extended curve is rough. Searching 61 defects again, with three times the random moves, found a lower state at 7 of their 183 stable charges (4%).", "definitions": "Q is the mass-weighted distance along the straight line from the higher charge's minimum (x = 0) to the lower's (x = 1). A charge's relaxation energy is its energy at the other's structure above its own minimum. Its phonon energy is from the cell's curvature along Q about that minimum, and its Huang–Rhys factor counts the phonons in its relaxation. A barrier on the curves is the least classical energy at which the two states meet, with the carrier at its band's edge. Tunnelling or a crossing off the line can make a real activation energy far lower, and a repulsive centre's field adds to it. Marcus's is (released − λ)²/4λ, for the mean relaxation energy λ, where the two are within twofold. A capture is inverted if it releases more than the final charge's relaxation energy. Light's energies are vertical ones, between the level and that band's edge. They're given where they lie in the gap and both charges keep the carrier on the defect, and don't show that it glows. A width is at half height, for a Gaussian. It takes one vibration along the line for all those in the cell, and so is narrower than they would give wherever soft and stiff ones both take part. A cross-section is for direct capture by many phonons alone, into one final structure, and is the coefficient over √(3kT/m), with the density-of-states mass. It leaves out capture through excited or hydrogen-like states, other vibrations, Auger capture and light, so a real one can be far larger. The carrier is taken to be in its band, though many oxides trap holes by themselves. A host's atom between the sites, with an empty site beside it, has sometimes just swung aside by about 1 Å, with its bonds whole. A small v is a vacancy.", "notes_with_values_in_HSE06_unless_they_name_another_method": ["Some of these results are doubtful; see the notes after them."], "band_gap_eV": {"HSE06": 1.14, "DD-r²SCAN": 1.15, "HISS": 1.42, "r²SCAN": 0.77}, "level_above_valence_band_eV": {"HSE06": 0.88, "DD-r²SCAN": 0.8, "HISS": 1.02, "r²SCAN": 0.62}, "distance_between_the_minima_u½Å": {"HSE06": 2.46, "DD-r²SCAN": 2.0, "HISS": 2.47, "r²SCAN": 1.75}, "longest_move_of_an_atom_Å": {"HSE06": 0.21, "DD-r²SCAN": 0.16, "HISS": 0.22, "r²SCAN": 0.13}, "states": [{"charge": 0, "net_spin_μB": 0, "structure_in_HSE06": "One O lies between the sites, with 2 Si at 1.69 Å. A 4-fold site of Si is empty, 1.08 Å from the O.", "relaxation_energy_eV": {"HSE06": 0.15, "DD-r²SCAN": 0.12, "HISS": 0.16, "r²SCAN": 0.1}, "phonon_energy_meV": {"HSE06": 14, "DD-r²SCAN": 16, "HISS": 14, "r²SCAN": 17}, "Huang_Rhys_factor": {"HSE06": 10.0, "DD-r²SCAN": 7.8, "HISS": 11.0, "r²SCAN": 6.2}}, {"charge": -1, "net_spin_μB": 1, "structure_in_HSE06": "One O lies between the sites, with 2 Si at 1.67 Å. A 4-fold site of Si is empty, 1.13 Å from the O.", "relaxation_energy_eV": {"HSE06": 0.18, "DD-r²SCAN": 0.14, "HISS": 0.2, "r²SCAN": 0.11}, "phonon_energy_meV": {"HSE06": 16, "DD-r²SCAN": 18, "HISS": 17, "r²SCAN": 18}, "Huang_Rhys_factor": {"HSE06": 11.0, "DD-r²SCAN": 8.1, "HISS": 12.0, "r²SCAN": 6.3}}], "electron_capture": {"reaction": "v_Si–O_i(0) + e⁻ → v_Si–O_i(-1)", "centre": "neutral", "energy_released_eV": {"HSE06": 0.26, "DD-r²SCAN": 0.34, "HISS": 0.4, "r²SCAN": 0.15}, "barrier_rests_on_an_extended_curve_in": "HSE06 and r²SCAN", "barrier_on_the_curves_eV": {"HSE06": 0.01, "DD-r²SCAN": 0.06, "HISS": 0.04, "r²SCAN": 0.0}, "Marcus's_barrier_eV": {"HSE06": 0.02, "DD-r²SCAN": 0.08, "HISS": 0.07, "r²SCAN": 0.0}, "emitted_light_eV": {"HSE06": 0.09, "DD-r²SCAN": 0.2, "HISS": 0.2}, "its_width_at_0_K_eV": {"DD-r²SCAN": 0.12, "HISS": 0.14}, "absorbed_light_that_frees_the_carrier_eV": {"HSE06": 0.41, "DD-r²SCAN": 0.47, "HISS": 0.56, "r²SCAN": 0.26}, "direct_multiphonon_cross_section_at_300_K_cm²": {"HSE06": 7.1e-15, "DD-r²SCAN": 1.3e-15, "HISS": 2.8e-15, "r²SCAN": 4.9e-15}, "its_range_among_the_hybrids_in_decades": 0.7, "in_HSE06": {"coupling_eV_per_u½Å": 0.012, "coupling_taken_at": "v_Si–O_i(-1)", "Sommerfeld_factor_at_300_K": 1.0, "coefficient_at_300_K_cm³_per_s": 1.5e-07, "cross_section_cm²": {"150 K": 9.9e-15, "450 K": 5.4e-15}, "its_activation_energy_near_300_K_eV": -0.02}}, "hole_capture": {"reaction": "v_Si–O_i(-1) + h⁺ → v_Si–O_i(0)", "centre": "attractive", "energy_released_eV": {"HSE06": 0.88, "DD-r²SCAN": 0.8, "HISS": 1.02, "r²SCAN": 0.62}, "barrier_rests_on_an_extended_curve_in": "r²SCAN", "barrier_on_the_curves_eV": {"HSE06": "over 2.5", "DD-r²SCAN": "over 2.5", "HISS": "over 2.5", "r²SCAN": 1.28}, "Marcus's_barrier_eV": {"HSE06": 0.78, "DD-r²SCAN": 0.84, "HISS": 1.0, "r²SCAN": 0.6}, "emitted_light_eV": {"HSE06": 0.73, "DD-r²SCAN": 0.68, "HISS": 0.87, "r²SCAN": 0.52}, "its_width_at_0_K_eV": {"HSE06": 0.1, "DD-r²SCAN": 0.1, "HISS": 0.11, "r²SCAN": 0.1}, "absorbed_light_that_frees_the_carrier_eV": {"HSE06": 1.05, "DD-r²SCAN": 0.95, "HISS": 1.22, "r²SCAN": 0.73}, "doubts_on_the_cross_section": "In HSE06 the capture releases over three times its relaxation energy, where one vibration gives far too little, and other routes usually take over. An attractive centre often captures much faster through its hydrogen-like states.", "direct_multiphonon_cross_section_at_300_K_cm²": {"HSE06": "under 1e-24", "DD-r²SCAN": "under 1e-24", "HISS": "under 1e-24", "r²SCAN": "under 1e-24"}, "in_HSE06": {"coupling_eV_per_u½Å": 0.0076, "coupling_taken_at": "v_Si–O_i(0)", "Sommerfeld_factor_at_300_K": 6.9}}, "agreement_between_methods": {"the_level_lies": {"in the gap's upper half": "HSE06, DD-r²SCAN, HISS and r²SCAN"}, "the_lower_barrier_on_the_curves_is": {"the electron's": "HSE06, DD-r²SCAN, HISS and r²SCAN"}, "the_electron's_capture_is": {"inverted": "HSE06, DD-r²SCAN, HISS and r²SCAN"}, "the_hole's_capture_is": {"inverted": "HSE06, DD-r²SCAN, HISS and r²SCAN"}, "range_of_λ_among_the_hybrids_as_percent_of_its_mean": 29}, "atoms_in_HSE06": {"orbital_that_takes_the_carrier": "By Löwdin's projections at x = 0.5 and one k-point, which can make like atoms differ, it has 28% on Si3 (mostly p) and 27% on Si4 (mostly p), and 11% on the half of the atoms that is furthest from the defect.", "bonds_and_near_distances_that_change_most_Å_from_0_to_-1": ["Si4–Si3 3.117 → 3.482", "Si6–Si4 2.482 → 2.389", "Si5–Si3 2.482 → 2.389", "Si7–Si5 2.424 → 2.372", "Si6–Si8 2.424 → 2.372", "Si7–Si9 2.398 → 2.368", "Si8–Si10 2.398 → 2.368"], "shortest_distances_between_a_vacancy's_neighbours_Å": ["Si–Si 3.26 → 3.26 (3.85 in the perfect crystal)", "Si–Si 3.12 → 3.48 (3.85 in the perfect crystal)", "Si–Si 3.75 → 3.73 (3.85 in the perfect crystal)", "Si–Si 3.75 → 3.73 (3.85 in the perfect crystal)", "Si–Si 3.75 → 3.74 (3.85 in the perfect crystal)", "Si–Si 3.75 → 3.74 (3.85 in the perfect crystal)"], "columns": "atom | place at x = 0, in Å from the defect's middle | move to x = 1, in Å | moments at x = 0 and 1, in μB", "nearest_atoms": ["O1 | 0.00 0.00 0.54 | 0.00 0.00 0.04 | 0.00 0.02", "Si1 | 1.15 1.15 0.98 | 0.00 0.00 -0.03 | 0.00 0.01", "Si2 | -1.15 -1.15 0.99 | 0.00 0.00 -0.03 | 0.00 0.01", "Si3 | -1.10 1.10 -2.01 | -0.13 0.13 0.10 | 0.00 0.25", "Si4 | 1.10 -1.10 -2.01 | 0.13 -0.13 0.10 | 0.00 0.25", "Si5 | -2.54 2.54 -0.59 | -0.10 0.10 -0.01 | 0.00 0.05", "Si6 | 2.54 -2.54 -0.59 | 0.10 -0.10 -0.01 | 0.00 0.05", "Si7 | -3.98 3.99 -1.89 | -0.06 0.06 0.00 | 0.00 0.03", "Si8 | 3.99 -3.99 -1.89 | 0.06 -0.06 0.00 | 0.00 0.03", "Si9 | -5.39 5.39 -0.55 | -0.04 0.04 0.00 | 0.00 0.01", "Si10 | 5.39 -5.39 -0.55 | 0.04 -0.04 0.00 | 0.00 0.01"]}, "curves_in_HSE06": {"columns": "x | Q in u½Å | the cell's energy in eV above its own minimum, of v_Si–O_i(0) | of v_Si–O_i(-1). Brackets mark a point that the curve leaves out, as one charge's electrons are changing their state there or before it, and a dash one that wasn't obtained.", "points": ["-2.87 | -7.06 | 2.712 | –", "-2.38 | -5.85 | 1.501 | –", "-1.80 | -4.44 | 0.696 | (1.227)", "-0.98 | -2.40 | 0.164 | (0.648)", "0.00 | 0.00 | 0.000 | 0.177", "0.25 | 0.62 | 0.010 | 0.101", "0.50 | 1.23 | 0.038 | 0.046", "0.75 | 1.85 | 0.084 | 0.012", "1.00 | 2.46 | 0.149 | 0.000", "1.87 | 4.60 | 0.535 | 0.154", "2.69 | 6.63 | 1.174 | 0.625", "3.48 | 8.55 | 2.091 | 1.423", "4.26 | 10.49 | 3.376 | 2.622"]}, "host_crystal": {"primitive_cell_Å": ["0.0000 2.7221 -2.7221", "-2.7221 -2.7221 0.0000", "0.0000 2.7221 2.7221"], "supercell_matrix": [[-3, -6, -3], [-3, 0, 3], [-3, 0, -3]], "nearest_image_Å": 16.3, "means_over_directions_in_HSE06": {"optical_permittivity": 11.22, "static_permittivity": 11.2}, "masses_of_one_band_and_valley_in_HSE06": {"electron": {"density_of_states": 0.32, "harmonic_mean": 0.26}, "hole": {"density_of_states": 0.57, "harmonic_mean": 0.22}}}, "notes_on_the_results": {"notes_with_values_in_HSE06_unless_they_name_another_method": ["At the other charge's structure v_Si–O_i(0) has a lower electronic state than the one whose values are given: by 0.11 eV in HISS (net spin 0 μB).", "In HSE06, DD-r²SCAN and HISS the bound on the hole's barrier holds only on this straight line. Two parabolas with the mean relaxation energy would cross at under half that height, so a bent path may be far lower."]}, "run_times": ["HSE06 relaxation and search for lower electronic states in our DFT code, 3 runs (216 atoms): 46 to 63 s each on one H200.", "HSE06 in our DFT code: both charges' relaxations, the points of both curves, and the searches for lower electronic states (216 atoms): 752 s on one H200.", "HSE06 relaxation of the perfect supercell, and band edges in the primitive cell, in our DFT code (216 atoms): 22 s on one H200.", "HSE06 electron–phonon couplings with the band edges in our DFT code (216 atoms): 485 s on one H200.", "DD-r²SCAN in our DFT code: both charges' relaxations, the points of both curves, and the searches for lower electronic states (216 atoms): 846 s on one H200.", "DD-r²SCAN relaxation of the perfect supercell, and band edges in the primitive cell, in our DFT code (216 atoms): 25 s on one H200.", "HISS in our DFT code: both charges' relaxations, the points of both curves, and the searches for lower electronic states (216 atoms): 577 s on one H200.", "HISS relaxation of the perfect supercell, and band edges in the primitive cell, in our DFT code (216 atoms): 36 s on one H200.", "r²SCAN in our DFT code: both charges' relaxations, the points of both curves, and the searches for lower electronic states (216 atoms): 2,611 s on 32 vCPUs (AMD EPYC).", "r²SCAN relaxation of the perfect supercell, and band edges in the primitive cell, in our DFT code (216 atoms): 52 s on 32 vCPUs (AMD EPYC)."]}